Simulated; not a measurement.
{"material": "amorphous SiO₂/largely crystalline HfO₂ with an oxide layer of 50% Hg and 50% Ta", "family": "dipole layers between amorphous silica and largely crystalline hafnia", "design": {"dopant": "Hg", "codopant": "Ta", "share": 50}, "added_cations_1e14_per_cm2": {"Hg": 3.63, "Ta": 3.63}, "method": "Learned potentials made this structure. NEP89 quenched the two films, and PET-MAD relaxed them, and then, with every mass set to 25 u, melted the middle of the stack at 5000 K, held it at 3200 K for 4.5 ps, cooled it to 1400 K in 9 ps and then to 100 K, and relaxed it. r²SCAN at 500 eV (PAW, Γ point, dipole correction) then relaxed it for up to 12 steps, towards 0.12 eV/Å. Atoms tagged 0 stayed where the potentials put them, and those tagged 2 moved as one body. The undoped stacks' and crystalline oxides' values were calculated beforehand in the DFT code, with the same PAW files. A threshold shift is the vacuum step of a blank, which is the same stack with a layer of HfO₂, less this stack's.", "check_against_measurements": "This method missed its check: for six elements, differences between mean shifts were 0.32 V off, where 0.25 was allowed and predicting no change gives 0.44. That supports a large change's direction, and not its size. The other quantities are unchecked. No measured shift was compared for Hg.", "limits": "There is no silicon channel, gate metal or fixed charge, and the layer was put at the interface by hand. The potentials have no explicit long-range electrostatics. PET-MAD's energies favour large dipoles more than r²SCAN's do, so it probably exaggerates differences between layers. The slab's free faces can set its gap. The melt's height is fixed by an assumed volume for each oxide, which the added thickness mostly repeats.", "note": "This is one small glass. Its step scatters from glass to glass by 0.6 to 1.2 V, depending on the layer, so only the mean of many is a prediction. A state's shares are as the DFT code divides it among the atoms, and another division would give other shares.", "zero_of_the_shifts": "The blank only adds HfO₂ to HfO₂, which should shift nothing, yet its vacuum step lies 0.26 ± 0.05 V from that of the stack with no layer, for an unknown cause. So the zero of these shifts is unsure by about that much, and those from the blank were mostly more negative than the measured ones.", "left_out_of_the_mean_because": "the gap was under 0.2 eV", "r2SCAN": {"vacuum_step_hafnia_less_silica_eV": -0.401, "slab_gap_eV": 0.04, "highest_filled_state_shares": {"O": 0.91, "Si": 0.0, "Hf": 0.03, "Ta": 0.0, "Hg": 0.06}, "lowest_empty_state_shares": {"O": 0.46, "Si": 0.02, "Hf": 0.0, "Ta": 0.01, "Hg": 0.5}, "threshold_shift_V": -0.964, "largest_force_left_eV_per_angstrom": 0.566, "dopants": {"Hg": {"effective_coordination_number": 2.37, "oxygen_bond_angstrom": 2.137, "share_of_its_oxygens_on_Si": 0.36, "share_of_its_oxygens_on_Hf": 0.36}, "Ta": {"effective_coordination_number": 4.29, "oxygen_bond_angstrom": 1.899, "share_of_its_oxygens_on_Si": 0.18, "share_of_its_oxygens_on_Hf": 0.53}}, "Si_O_Si_bridges": 45, "oxygens_on_one_Si": 6, "O_O_bonds": 0}, "structure_from_the_learned_potentials": {"cell_angstrom": [10.5, 10.5, 30.0], "elements": "O O O O O Si Si O Si Si Si Si O O O O O O Si O O O Si O Si Si O Si Si O O O O O O Si O O O O Si O O O O Si Si Si O O O Si Si Si O O O O O O O Si O O O Si O O Si Si O O Hf O O O Hf Hf O O O O Hf O O Hf O O Hf O Hf O O O Hf O O O O O Hf Hf O O O O O O O Hf O O O O O O O Hf Hf Hf Hf O O O O O Hf O O Hf Hf O O Hf Hf O O Hf Hf O Hf Hf O O O O O O O O Ta O Hg O O O O Hg O Ta O O Ta Ta Hg Hg", "tags": "0001110111010010110000111011001110100011000101001010110000100111100011111221121121211121112222111222211222222112111211222111222222121121121112211111111111111111111111", "positions_angstrom": [[0.65, 7.372, 8.822], [7.923, 1.244, 9.051], [8.606, 9.774, 6.038], [2.38, 3.277, 12.842], [1.089, 0.142, 13.534], [7.764, 6.694, 10.243], [7.054, 9.508, 6.48], [6.387, 6.951, 11.064], [7.922, 2.833, 9.426], [5.353, 6.02, 11.935], [3.577, 5.791, 7.413], [2.51, 9.996, 13.05], [9.646, 9.429, 8.345], [1.666, 3.479, 5.486], [8.87, 7.874, 10.322], [0.365, 2.667, 7.584], [0.071, 4.505, 12.39], [2.274, 6.667, 11.262], [6.63, 6.561, 7.216], [2.725, 1.775, 7.107], [2.504, 6.864, 6.814], [7.392, 6.573, 8.66], [2.292, 2.798, 11.299], [2.637, 10.089, 11.392], [7.095, 4.208, 13.884], [6.426, 0.661, 8.788], [5.589, 0.644, 10.16], [9.15, 4.171, 11.707], [10.016, 9.482, 6.777], [9.395, 3.806, 5.713], [9.118, 3.088, 10.484], [8.495, 5.454, 10.958], [3.788, 0.237, 13.629], [0.58, 0.2, 6.594], [6.427, 3.011, 14.679], [1.262, 1.297, 7.597], [8.175, 3.65, 8.026], [7.003, 2.709, 5.787], [6.423, 3.093, 10.107], [4.371, 5.166, 10.945], [0.353, 3.848, 6.437], [1.536, 0.612, 9.026], [5.041, 6.431, 7.504], [3.7, 2.38, 10.594], [3.737, 4.37, 6.667], [2.748, 6.953, 12.818], [5.783, 1.675, 6.096], [3.136, 2.977, 6.102], [8.268, 3.584, 12.923], [4.432, 2.27, 5.369], [9.183, 8.194, 17.223], [7.929, 3.869, 6.44], [2.843, 5.396, 10.42], [1.387, 0.198, 10.574], [6.676, 9.743, 8.053], [6.801, 7.912, 6.311], [5.627, 1.62, 7.73], [6.175, 0.134, 5.654], [4.37, 6.972, 12.79], [0.434, 5.36, 7.054], [0.163, 8.031, 6.361], [10.146, 8.487, 9.552], [0.285, 9.498, 10.646], [6.154, 5.005, 12.841], [2.32, 8.388, 13.394], [0.928, 6.899, 7.267], [2.892, 5.455, 8.844], [7.207, 5.324, 6.329], [5.286, 2.114, 10.862], [1.289, 4.32, 13.485], [1.848, 4.134, 10.524], [2.022, 5.778, 13.691], [8.927, 10.304, 17.13], [1.549, 0.095, 22.618], [10.293, 8.2, 24.628], [6.844, 6.784, 16.872], [6.806, 7.965, 18.747], [3.296, 1.512, 23.102], [3.191, 9.864, 19.338], [10.322, 1.429, 21.005], [6.798, 0.142, 24.573], [6.942, 9.548, 17.467], [10.294, 6.76, 23.105], [4.684, 8.344, 17.405], [5.434, 3.363, 20.105], [8.79, 5.217, 20.419], [5.045, 7.875, 22.814], [0.174, 4.135, 20.743], [1.535, 2.62, 20.46], [10.245, 6.119, 15.863], [5.046, 9.348, 24.203], [8.556, 5.347, 22.619], [3.295, 0.143, 24.574], [8.542, 7.873, 22.817], [1.436, 5.739, 20.321], [3.265, 1.49, 21.018], [10.346, 9.928, 19.035], [6.792, 8.201, 24.631], [5.045, 2.626, 22.811], [6.797, 5.391, 24.574], [5.046, 4.098, 24.202], [9.992, 7.817, 19.111], [4.713, 5.587, 15.262], [10.298, 5.392, 24.578], [3.296, 5.393, 24.576], [3.296, 8.203, 24.629], [8.557, 0.095, 22.619], [1.548, 5.345, 22.619], [10.298, 0.141, 24.576], [1.63, 0.141, 18.055], [5.697, 0.423, 15.522], [8.546, 2.624, 22.816], [3.373, 6.681, 20.893], [8.262, 8.935, 19.934], [5.922, 3.979, 17.421], [1.545, 7.873, 22.818], [3.733, 2.662, 15.169], [3.627, 7.867, 19.128], [3.294, 6.763, 23.104], [6.793, 6.762, 23.105], [1.546, 9.348, 24.204], [5.295, 0.991, 18.517], [6.804, 5.995, 21.069], [8.594, 8.097, 14.475], [5.05, 0.099, 22.618], [10.298, 2.951, 24.626], [8.546, 9.347, 24.204], [6.794, 2.952, 24.627], [1.548, 2.624, 22.814], [1.548, 4.097, 24.203], [8.732, 0.36, 20.335], [3.298, 2.951, 24.628], [5.388, 8.865, 20.022], [4.968, 5.175, 20.564], [6.795, 1.514, 23.103], [10.242, 6.845, 21.035], [7.8, 5.307, 14.859], [8.549, 4.097, 24.203], [4.82, 0.282, 20.422], [6.794, 1.068, 20.831], [6.652, 2.671, 18.757], [10.297, 1.51, 23.102], [5.047, 5.348, 22.617], [0.754, 3.78, 14.896], [3.196, 0.05, 16.762], [0.373, 10.425, 16.571], [8.276, 1.176, 18.514], [8.644, 0.775, 15.427], [1.478, 1.969, 18.632], [5.469, 2.111, 12.428], [5.197, 5.658, 16.927], [1.608, 7.697, 19.134], [7.068, 9.769, 12.594], [3.338, 5.99, 17.699], [8.283, 6.595, 19.058], [8.124, 3.643, 19.558], [5.308, 6.438, 19.015], [10.08, 9.415, 14.008], [1.133, 1.672, 11.211], [4.93, 1.753, 14.309], [0.089, 5.762, 18.816], [2.801, 4.226, 20.241], [4.995, 10.224, 17.073], [8.564, 6.802, 15.79], [1.58, 5.829, 16.68], [10.012, 2.211, 15.095]]}, "structure_after_r2SCAN": {"cell_angstrom": [10.5, 10.5, 30.0], "elements": "O O O O O Si Si O Si Si Si Si O O O O O O Si O O O Si O Si Si O Si Si O O O O O O Si O O O O Si O O O O Si Si Si O O O Si Si Si O O O O O O O Si O O O Si O O Si Si O O Hf O O O Hf Hf O O O O Hf O O Hf O O Hf O Hf O O O Hf O O O O O Hf Hf O O O O O O O Hf O O O O O O O Hf Hf Hf Hf O O O O O Hf O O Hf Hf O O Hf Hf O O Hf Hf O Hf Hf O O O O O O O O Ta O Hg O O O O Hg O Ta O O Ta Ta Hg Hg", "tags": "0001110111010010110000111011001110100011000101001010110000100111100011111221121121211121112222111222211222222112111211222111222222121121121112211111111111111111111111", "positions_angstrom": [[0.65, 7.372, 8.822], [7.923, 1.244, 9.051], [8.606, 9.774, 6.038], [2.346, 3.269, 12.923], [1.443, 0.164, 13.772], [7.8, 6.714, 10.225], [7.054, 9.508, 6.48], [6.434, 6.956, 11.104], [7.945, 2.827, 9.43], [5.417, 5.947, 11.895], [3.577, 5.791, 7.413], [2.677, 9.917, 13.066], [9.646, 9.429, 8.345], [1.666, 3.479, 5.486], [8.879, 7.907, 10.33], [0.365, 2.667, 7.584], [0.115, 4.552, 12.378], [2.322, 6.586, 11.254], [6.63, 6.561, 7.216], [2.725, 1.775, 7.107], [2.504, 6.864, 6.814], [7.392, 6.573, 8.66], [2.339, 2.742, 11.406], [2.712, 10.087, 11.423], [7.214, 4.353, 13.955], [6.426, 0.661, 8.788], [5.618, 0.582, 10.176], [9.189, 4.201, 11.704], [10.016, 9.482, 6.777], [9.395, 3.806, 5.713], [9.132, 3.097, 10.504], [8.524, 5.472, 10.942], [4.185, -0.163, 13.63], [0.58, 0.2, 6.594], [6.595, 3.123, 14.793], [1.262, 1.297, 7.597], [8.175, 3.65, 8.026], [7.003, 2.709, 5.787], [6.461, 3.047, 10.187], [4.428, 5.117, 10.923], [0.353, 3.848, 6.437], [1.536, 0.612, 9.026], [5.041, 6.431, 7.504], [3.805, 2.312, 10.853], [3.737, 4.37, 6.667], [2.76, 6.879, 12.798], [5.783, 1.675, 6.096], [3.136, 2.977, 6.102], [8.331, 3.686, 12.972], [4.432, 2.27, 5.369], [9.177, 8.117, 17.5], [7.929, 3.869, 6.44], [2.888, 5.316, 10.405], [1.446, 0.173, 10.575], [6.676, 9.743, 8.053], [6.801, 7.912, 6.311], [5.627, 1.62, 7.73], [6.175, 0.134, 5.654], [4.42, 6.925, 12.765], [0.434, 5.36, 7.054], [0.163, 8.031, 6.361], [10.166, 8.494, 9.545], [0.373, 9.456, 10.646], [6.152, 4.98, 12.904], [2.403, 8.325, 13.372], [0.928, 6.899, 7.267], [2.892, 5.455, 8.844], [7.207, 5.324, 6.329], [5.396, 2.01, 10.956], [1.271, 4.328, 13.527], [1.942, 4.026, 10.525], [2.078, 5.752, 13.72], [8.975, 10.286, 17.454], [1.583, 0.016, 22.852], [10.327, 8.121, 24.862], [6.956, 6.723, 17.076], [6.933, 7.886, 18.978], [3.33, 1.433, 23.335], [3.3, 9.831, 19.513], [10.362, 1.378, 21.228], [6.831, 0.063, 24.807], [7.015, 9.502, 17.686], [10.328, 6.681, 23.338], [4.744, 8.326, 17.572], [5.483, 3.321, 20.311], [8.764, 5.152, 20.725], [5.078, 7.796, 23.048], [0.222, 4.098, 20.842], [1.583, 2.512, 20.675], [10.368, 6.375, 15.829], [5.079, 9.269, 24.437], [8.59, 5.267, 22.853], [3.329, 0.064, 24.808], [8.576, 7.793, 23.051], [1.516, 5.65, 20.534], [3.314, 1.412, 21.231], [10.333, 9.916, 19.222], [6.825, 8.122, 24.865], [5.079, 2.547, 23.045], [6.831, 5.312, 24.807], [5.079, 4.019, 24.436], [10.082, 7.782, 19.361], [4.87, 5.696, 15.432], [10.332, 5.312, 24.812], [3.329, 5.314, 24.81], [3.33, 8.123, 24.863], [8.59, 0.016, 22.853], [1.582, 5.266, 22.853], [10.331, 0.061, 24.81], [1.703, -0.02, 18.256], [5.788, 0.292, 15.65], [8.58, 2.544, 23.05], [3.418, 6.618, 21.076], [8.317, 8.877, 20.167], [5.943, 3.913, 17.573], [1.579, 7.794, 23.052], [3.86, 2.438, 14.95], [3.72, 7.82, 19.332], [3.328, 6.684, 23.337], [6.827, 6.683, 23.338], [1.58, 9.269, 24.438], [5.373, 0.944, 18.73], [6.832, 5.956, 21.279], [8.551, 8.436, 14.792], [5.084, 0.02, 22.852], [10.331, 2.872, 24.86], [8.58, 9.268, 24.437], [6.828, 2.873, 24.861], [1.582, 2.544, 23.048], [1.582, 4.018, 24.437], [8.759, 0.298, 20.627], [3.332, 2.872, 24.862], [5.471, 8.812, 20.194], [4.993, 5.113, 20.796], [6.828, 1.434, 23.337], [10.295, 6.738, 21.212], [7.884, 5.523, 14.854], [8.583, 4.018, 24.437], [4.892, 0.231, 20.674], [6.826, 1.027, 21.077], [6.7, 2.645, 18.97], [10.331, 1.431, 23.336], [5.08, 5.269, 22.851], [0.74, 3.881, 14.966], [3.286, 0.066, 16.936], [0.436, 10.16, 16.757], [8.292, 1.132, 18.818], [8.74, 0.957, 15.869], [1.535, 1.791, 18.863], [5.729, 1.875, 12.51], [5.278, 5.632, 17.134], [1.687, 7.833, 19.331], [5.612, 8.749, 14.031], [3.405, 6.024, 17.848], [8.416, 6.5, 19.312], [8.153, 3.654, 19.718], [5.392, 6.376, 19.2], [10.383, 9.553, 14.53], [1.186, 1.61, 11.284], [5.323, 1.734, 14.395], [0.408, 5.841, 18.87], [2.858, 4.142, 20.449], [5.065, 10.187, 17.305], [8.646, 6.96, 15.944], [1.657, 6.002, 16.774], [10.013, 2.374, 15.372]]}, "run_times": ["melt and quench of 2 cells with the learned potential PET-MAD, 64 runs (166 atoms): 2,967 to 5,848 s each on 4 vCPUs (AMD EPYC, Intel Xeon).", "r²SCAN relaxation, 120 runs (166 atoms): 178 to 1,209 s each on 16 vCPUs (AMD EPYC, Intel Xeon).", "HSE06 single point, 3 runs (166 atoms): 631 to 930 s each on 16 vCPUs (AMD EPYC, Intel Xeon)."]}